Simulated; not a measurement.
{"formula": "BiInGeO5", "space_group": "C2/c", "property": "electric field gradients and quadrupole couplings", "method": {"name": "r²SCAN", "program": "dft", "known_error": "In our tests on 74 crystals, 83 quadrupole couplings of various elements lay typically 10% from the measured ones, and within 25% four times in five, though small ones can be far off."}, "notes": ["The gradients are for atoms at rest. Vzz is the tensor's principal value of largest size. A coupling is the size of eQVzz/h, for the isotope's tabulated quadrupole moment Q (Stone, IAEA, INDC(NDS)-0833, 2021, and for Bi arXiv:2503.19488). A site's number counts its element's sites in the structure's order. The gradients are calculated with harder PAW data than usual, which can change the gradients at elements other than Bi by about a tenth.", "Spin–orbit coupling is left out, which can move the gradients at and beside Bi and In. In our tests it moved some heavy elements' by next to nothing, and Bi's in Bi₂Se₃ by over half.", "The remaining notes are on the crystal's structure and ground state.", "With spin–orbit coupling a gap in r²SCAN is usually too narrow, so it needn't be nearer the real one than the gap without."], "caution": "Some of these results are doubtful; see the notes after them.", "values": {"sites": {"Bi": {"Vzz_1e21_V_per_m2": -65.2, "asymmetry": 0.66, "Vzz_axis": "along b (towards a neighbouring O)", "isotope": "209Bi", "quadrupole_coupling_size_MHz": 666, "highest_NQR_line_MHz": 107}, "In": {"Vzz_1e21_V_per_m2": -19.0, "asymmetry": 0.86, "isotope": "115In", "quadrupole_coupling_size_MHz": 354, "highest_NQR_line_MHz": 55.3}, "Ge": {"Vzz_1e21_V_per_m2": 4.35, "asymmetry": 0.94, "isotope": "73Ge", "quadrupole_coupling_size_MHz": 20.6, "highest_NQR_line_MHz": 3.18}, "O1": {"Vzz_1e21_V_per_m2": -8.82, "asymmetry": 0.28, "isotope": "17O", "quadrupole_coupling_size_MHz": 5.46, "highest_NQR_line_MHz": 1.61}, "O2": {"Vzz_1e21_V_per_m2": 6.64, "asymmetry": 0.2, "isotope": "17O", "quadrupole_coupling_size_MHz": 4.11, "highest_NQR_line_MHz": 1.22}, "O3": {"Vzz_1e21_V_per_m2": 8.7, "asymmetry": 0.19, "isotope": "17O", "quadrupole_coupling_size_MHz": 5.39, "highest_NQR_line_MHz": 1.61}}}, "structure": {"cell": {"a": 6.829, "b": 9.522, "c": 7.223, "beta": 112.88}, "sites": [["Bi", "4e", 0, 0.3184, 0.25], ["In", "4a", 0, 0, 0], ["Ge", "4e", 0, 0.6741, 0.25], ["O", "4e", 0, 0.0971, 0.25], ["O", "8f", 0.1184, 0.2183, 0.6192], ["O", "8f", 0.177, 0.4317, 0.9387]], "relaxed_in": "r²SCAN", "starting_structure": "a calculated one from the Alexandria database"}, "ground_state": {"method": "r²SCAN", "program": "dft", "energy_above_hull_meV_per_atom": 50, "magnetic_order": "none"}, "notes_on_the_results": {"notes": ["By Löwdin's projections, Bi's p orbital along the axis of Vzz holds 0.56 electrons, and the two across it 0.46 each on average. These counts move charge from anions to cations, so they compare only between sites with like neighbours, and to about 0.03 electron. In our tests an imbalance of under 0.2 electron followed the gradient poorly.", "Where the asymmetry is near 1, Vzz's sign and axis say little.", "The remaining notes are on the crystal's structure and ground state.", "Without spin–orbit coupling, a wide gap in r²SCAN of an oxide of Bi is typically within about 10% of the measured edge of absorption."]}, "run_times": {"this_property": ["r²SCAN single point with electric field gradients (16 atoms, 175 k-points, 800 eV cutoff): 14 s on 16 vCPUs (AMD EPYC).", "r²SCAN single point (16 atoms, 175 k-points): 10 s on 16 vCPUs (AMD EPYC).", "Together these used 6.4 vCPU-minutes."]}}